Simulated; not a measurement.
{"formula": "Au7ZnAl2", "space_group": "I4/mmm", "property": "orbital make-up of the electronic states", "method": {"name": "r²SCAN, with Löwdin's projections of the states", "program": "our DFT code", "known_error": "In our tests on 61 crystals, our DFT code and VASP agreed within 0.05 eV on a centre and 1 point on a share nine times in ten, but another choice of orbitals often changes a share by 10 to 60% of itself, and typically moves a centre by 0.1 eV, or by 0.3 for an early metal's d and 0.7 for a metal's p."}, "notes": ["Our DFT code projects the states on free atoms' orbitals, made orthogonal by Löwdin's method, and our own script averages over energy, so counts and shares are approximate.", "A shell's centre is the mean energy of the middle 80% of its filled states, over all its element's atoms, and its marks are the means around their 10% and 90% points. Its count includes its share of the bonds, so a formally empty shell has one too.", "In our tests against measurement (in arXiv:1505.05245 and arXiv:2007.11150), r²SCAN put the d states of Zn and Cd 1.6 to 3.2 eV too high.", "Energies are from the Fermi level, and states are counted down to −12 eV, or −17 for Zn 3d and Al 3p. A shell may have gaps between its marks, so its centre is a mean and needn't be a level. Weight in a distant band can pull a mark far out, and the centre too.", "Densities of states are of both spins, and are converged to about 5%, except beside narrow peaks and in dips. Those at the Fermi level are averaged over about 0.1 eV, so beside a steep edge they take in its tail.", "These states are calculated without spin–orbit coupling, which would split Au 5d."], "caution": "Some of these results are doubtful; see the notes after them.", "values": {"filled_shells": {"Au 5d": {"electrons_per_atom": 9.7, "centre_eV": -4.92, "lower_mark_eV": -6.7, "upper_mark_eV": -3.2}, "Zn 3d": {"electrons_per_atom": 10.0, "centre_eV": -7.73, "lower_mark_eV": -7.9, "upper_mark_eV": -6.9}, "Al 3p": {"electrons_per_atom": 2.5, "centre_eV": -4.18, "lower_mark_eV": -7.5, "upper_mark_eV": -0.6}}, "states_at_the_fermi_level_per_eV_per_atom": 0.3, "mean_states_per_eV_per_atom_in_ranges_from_the_fermi_level": {"−1.5 to 0 eV": 0.31, "−0.3 to 0 eV": 0.29, "0 to 0.3 eV": 0.28, "0 to 1.5 eV": 0.27}, "shares_at_the_fermi_level_percent": {"Al 3p": 28, "Au 5d": 20, "the rest": 52}, "states_at_the_fermi_level_per_eV_per_atom_of_its_element": {"Au 5d": 0.084, "Zn 3d": 0.004, "Al 3p": 0.42}}, "structure": {"cell": {"a": 4.289, "c": 19.25}, "sites": [["Au", "2a", 0, 0, 0], ["Au", "4d", 0, 0.5, 0.25], ["Au", "8g", 0, 0.5, 0.0969], ["Zn", "2b", 0, 0, 0.5], ["Al", "4e", 0, 0, 0.1725]], "relaxed_in": "r²SCAN", "starting_structure": "a calculated one from the Alexandria database"}, "ground_state": {"method": "r²SCAN", "program": "our DFT code", "energy_above_hull_meV_per_atom": 21, "magnetic_order": "none"}, "notes_on_the_results": {"notes": ["Within 1.5 eV of the Fermi level the density of states, per eV and atom and averaged over about 0.1 eV, is highest (0.34) at −1.10 eV. Within 1.5 eV of the Fermi level it is lowest (0.24) at the upper end of that range.", "The rest of the states lies in shells that aren't named, such as most elements' outer s, or in no orbital, as between the atoms. At the Fermi level it is so large that the named shells are a poor description. Most metals' empty p shells aren't projected on, so their neighbours' counts and shares take in part of that weight."]}, "run_times": {"this_property": ["Our DFT code, r²SCAN single point with density of states (10 atoms, 9×9×9 k-mesh, 16×16×16 k-mesh for the density of states): 32 s on 16 vCPUs (AMD EPYC)."]}}